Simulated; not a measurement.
{"formula": "YAgOTe", "space_group": "P4/nmm", "property": "Seebeck coefficient against doping and temperature", "of": {"carriers": "electrons"}, "method": {"name": "Boltzmann equation at a constant relaxation time, on HSE06's bands with spin–orbit coupling, as our own script fitted them to its levels and r²SCAN's", "program": "The DFT code and BoltzTraP2 26.3.1", "known_error": "In our only tests with gaps over 1 eV in r²SCAN, on three oxides and TiCoSb, whose gaps reach 2.2 eV, it fell short of all 14 measured coefficients, typically by a third. Our checks add no k-points between the lines that a note describes, so a value can occasionally be off by several times what they show, above all where many bands cross near an edge, as in a supercell."}, "notes": ["Each mass is that of one parabolic band with as many electrons and the same conductivity or Seebeck coefficient.", "The values without an axis are for grains of all orientations side by side.", "While one sign of carrier conducts, the coefficient depends on how the relaxation time changes with energy, and not on its length. The second set of values has scattering in proportion to the density of states, which in doped crystals missed measurements by more, nearly always falling short, and sometimes had the wrong sign.", "Doping only moves the Fermi level in the static crystal's bands, which is crude at 10²¹ per cm³. Phonon drag and polarons are left out, and whether the crystal can be so doped or so heated isn't calculated.", "The remaining notes are on the crystal's structure and ground state.", "r²SCAN puts Cu's and Ag's filled d levels too high, so such a compound's gap is typically 0.6 to 1.1 eV too narrow, and can close.", "With spin–orbit coupling a gap in r²SCAN is usually too narrow, so it needn't be nearer the real one than the gap without."], "caution": "Some of these results are doubtful; see the notes after them.", "structure": {"origin_choice": 2, "cell": {"a": 4.04, "c": 10.012}, "sites": [["Ag", "2a", 0.75, 0.25, 0], ["Y", "2c", 0.25, 0.25, 0.3954], ["O", "2b", 0.75, 0.25, 0.5], ["Te", "2c", 0.25, 0.25, 0.7903]], "relaxed_in": "r²SCAN", "starting_structure": "a calculated one from the Alexandria database"}, "values": {"net_doping_per_cm3": [1e+18, 1e+19, 1e+20, 1e+21], "seebeck_coefficient_microvolt_per_K": {"300 K": [-400, -246, -181, -88], "600 K": [-667, -472, -299, -147], "900 K": [-754, -556, -363, -184]}, "seebeck_coefficient_with_scattering_by_density_of_states_microvolt_per_K": {"300 K": [-288, -110, 32, -40], "600 K": [-457, -261, -82, -29], "900 K": [-553, -355, -166, -48]}, "seebeck_coefficient_by_axis_microvolt_per_K": {"a": {"300 K": [-382, -223, -159, -93], "600 K": [-652, -458, -291, -155], "900 K": [-756, -559, -367, -195]}, "c": {"300 K": [-431, -281, -207, -84], "600 K": [-684, -488, -307, -139], "900 K": [-752, -554, -358, -172]}}, "conductivity_over_relaxation_time_1e18_per_ohm_m_s": {"300 K": [0.075, 0.64, 3.8, 30], "600 K": [0.037, 0.36, 3.3, 29], "900 K": [0.031, 0.31, 3.0, 28]}, "conductivity_over_relaxation_time_by_axis_1e18_per_ohm_m_s": {"a": {"300 K": [0.071, 0.59, 3.0, 21], "600 K": [0.029, 0.28, 2.5, 22], "900 K": [0.023, 0.23, 2.3, 21]}, "c": {"300 K": [0.084, 0.74, 5.4, 47], "600 K": [0.052, 0.52, 4.9, 45], "900 K": [0.045, 0.45, 4.4, 41]}}, "undoped_seebeck_coefficient_microvolt_per_K": {"900 K": 252}, "undoped_seebeck_coefficient_with_scattering_by_density_of_states_microvolt_per_K": {"900 K": null}, "undoped_seebeck_coefficient_by_axis_microvolt_per_K": {"a": {"900 K": 628}, "c": {"900 K": -1065}}, "undoped_conductivity_over_relaxation_time_1e18_per_ohm_m_s": {"900 K": 4.9e-05}, "undoped_conductivity_over_relaxation_time_by_axis_1e18_per_ohm_m_s": {"a": {"900 K": 5.7e-05}, "c": {"900 K": 3.3e-05}}, "undoped_carriers_of_each_sign_per_cm3": {"900 K": 640000000000000.0}, "fermi_level_above_the_conduction_band_bottom_eV": {"300 K": [-0.04, 0.02, 0.1, 0.22], "600 K": [-0.21, -0.09, 0.04, 0.2], "900 K": [-0.41, -0.23, -0.05, 0.16]}, "conductivity_mass_in_electron_masses": {"300 K": [0.37, 0.44, 0.73, 0.96], "600 K": [0.77, 0.78, 0.85, 0.96], "900 K": [0.92, 0.92, 0.94, 1.0]}, "seebeck_mass_in_electron_masses": {"300 K": [0.48, 0.65, 1.8, 3.1], "600 K": [1.9, 2.0, 2.3, 3.0], "900 K": [2.5, 2.5, 2.6, 2.8]}, "highest_power_factor_over_relaxation_time_1e10_W_per_m_K2_s": {"300 K": 23, "600 K": 64, "900 K": 94}, "doping_at_that_power_factor_per_cm3": {"300 K": 9e+20, "600 K": 1e+21, "900 K": 1e+21}, "seebeck_coefficient_at_that_power_factor_microvolt_per_K": {"300 K": -91, "600 K": -147, "900 K": -184}, "with_a_coefficient_of_at_least_100_microvolt_per_K": {"highest_power_factor_over_relaxation_time_1e10_W_per_m_K2_s": {"300 K": 23}, "doping_at_that_power_factor_per_cm3": {"300 K": 8e+20}, "seebeck_coefficient_at_that_power_factor_microvolt_per_K": {"300 K": -100}}, "gap_of_these_bands_eV": 1.94}, "ground_state": {"method": "r²SCAN", "program": "dft", "energy_above_hull_meV_per_atom": 36, "magnetic_order": "none"}, "notes_on_the_results": {"notes": ["The bands are r²SCAN's, corrected by a fit to HSE06's own levels at 40 k-points. Near the edges the fit misses a point that is left out of it by about 6 meV, on average.", "The bands have a gap of 1.94 eV, against a gap of 1.62 eV in r²SCAN with spin–orbit coupling.", "Within 0.3 eV of their bottom, the conduction bands have minima at Γ (one valley), at a point near k = (0.5, 0.4, 0) (one valley, 0.11 eV higher), at M (one valley, 0.15 eV higher) and at R (2 valleys, shared by 2 bands, 0.21 eV higher). Here k is in the reciprocal axes of the conventional cell. Valleys with a barrier of under 15 meV between them count as one. Where two bands cross, the interpolation can make the crossing look like a valley.", "The sums count the calculated bands' states within 1.2 eV of the band edges, with BoltzTraP2's limit on the Fermi function's argument (fd._FD_XMAX) set to 60. For the second set, our script finds the mean squared velocity at each energy in bins of 0.005 meV, on up to eight randomly shifted k-meshes.", "BoltzTraP2 interpolated the bands from 1,045 k-points that symmetry leaves distinct, and misses further points near the edges by about 1 meV. The crystal's lattice planes lie up to 10.0 Å apart, so each k-point near a band edge was put on a line of 16 across the zone, at right angles to those planes. As a check, the sums were repeated with lines of half as many, and with a Fourier series that is smoother from one line to the next, each time with other random shifts. That changes the given tables of Seebeck coefficients and conductivities by 4% or less, with a coefficient's size taken as at least 86 μV/K and at most 500. Any that it changes by over 5%, or doesn't give, is null, as is an axis's coefficient wherever its conductivity is. So is any mass or power factor that rests on one, or itself changes by over 10%, or whose best doping isn't settled.", "The undoped values hang on the gap, and the coefficient above all on the assumption that electrons and holes have the same relaxation time. At 900 K they hold only for a perfect crystal, since a real one's defects can outnumber so few carriers. At 300 and 600 K so few carriers cross the gap that they aren't given.", "The highest power factor is sought among the dopings of 10¹⁷ to 10²¹ per cm³ that give the coefficient the carriers' own sign, and leave the Fermi level within 0.5 eV of the gap. At 600 and 900 K it is still rising at one of those limits. At 300 K its coefficient is under 100 μV/K in size, so the carriers' own conduction of heat would leave a poor thermoelectric."]}, "run_times": {"this_property": ["r²SCAN+SOC single point with band energies, 6 runs (8 atoms, 64 k-points): from 6 s (bands at 40 k-points) to 30 s (bands at 74 k-points) on 16 vCPUs, summing to 94 s.", "r²SCAN+SOC single point with band energies, 2 runs (8 atoms, 64 k-points): 14 s (bands at 5 k-points) and 21 s (bands at 10 k-points) on 4 vCPUs (Intel Xeon).", "Gaussian-process model of a hybrid's correction to the bands, 3 runs: 1 s each on 4 vCPUs (AMD EPYC), summing to 3 s.", "HSE06+SOC single point with band energies, 2 runs (8 atoms, 32 k-points, light settings): 87 s (bands at 18 k-points) and 95 s (bands at 12 k-points) on 16 vCPUs (Intel Xeon).", "r²SCAN+SOC single point with band energies, 6 runs (8 atoms, 64 k-points, bands at 117 k-points): 38 to 44 s each on 16 vCPUs (Intel Xeon), summing to 4.1 min.", "BoltzTraP2, band interpolation and Boltzmann transport, 3 runs (8 atoms, 7 bands): from 18 s (552 irreducible k-points) to 25 s (1,045 irreducible k-points) on 4 vCPUs (AMD EPYC), summing to 65 s.", "BoltzTraP2, band interpolation and search for valleys (8 atoms, 7 bands, 349 irreducible k-points): 4 s on 4 vCPUs (AMD EPYC).", "Together these used 2.4 vCPU-hours."]}}